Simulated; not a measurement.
{"formula": "Zr3PdC", "space_group": "Cmcm", "property": "plasma frequency and Fermi velocity", "method": {"name": "r²SCAN", "program": "The DFT code and BoltzTraP2 26.3.1", "known_error": "In our tests on 28 metals, its plasma frequencies missed the measured ones by 13% in the median and were mostly too high, most of all in the magnets Fe and FeSn, at 1.7 and 2.6 times the measured."}, "notes": ["BoltzTraP2 interpolated the bands from 551 irreducible k-points. The sums over the Fermi surface are at 300 K, without spin–orbit coupling. The plasma frequency is Drude's, unscreened. All electrons are taken to have one mean free path λ, which isn't calculated. Correlations that make electrons heavier are left out."], "values": {"plasma_frequency_eV": 2.71, "rms_fermi_velocity_1e5_m_per_s": 3.19, "resistivity_times_mean_free_path_1e-16_ohm_m2": 22.9, "lowest_plasma_frequency_eV": 2.19, "highest_plasma_frequency_eV": 3.28, "resistivity_times_mean_free_path_along_best_axis_1e-16_ohm_m2": 16.2, "resistivity_times_mean_free_path_along_worst_axis_1e-16_ohm_m2": 34.4}, "structure": {"cell": {"a": 3.344, "b": 11.757, "c": 9.015}, "sites": [["Zr", "4c", 0, 0.0583, 0.25], ["Zr", "8f", 0, 0.3738, 0.0599], ["Pd", "4c", 0, 0.7489, 0.25], ["C", "4a", 0, 0, 0]], "relaxed_in": "r²SCAN", "starting_structure": "a calculated one from the Open Quantum Materials Database"}, "ground_state": {"method": "r²SCAN", "program": "dft", "energy_above_hull_meV_per_atom": 0, "magnetic_order": "none"}, "notes_on_the_results": {"notes": ["The plasma frequency is 3.28 eV along a, 2.56 along c and 2.19 along b, with a root mean square of 2.71. On their own k-mesh, these sums have 0.49 states per eV and atom at the Fermi level.", "The resistivity times λ is 16.2 × 10⁻¹⁶ Ω m² along a, 25.0 along c and 34.4 along b, with a harmonic mean of 22.9."]}, "run_times": {"this_property": ["r²SCAN single point with band energies, 5 runs (10 atoms, 288 k-points): from 10 s (bands at 88 k-points) to 16 s (bands at 320 k-points) on 16 vCPUs (AMD EPYC), summing to 65 s.", "BoltzTraP2, band interpolation and Boltzmann transport, 3 runs (10 atoms, 8 bands): from 3 s (88 irreducible k-points) to 4 s (551 irreducible k-points) on 4 vCPUs (Intel Xeon), summing to 10 s.", "Together these used 18 vCPU-minutes."]}}